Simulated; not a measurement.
{"film": "RuAl", "face": "RuAl(110)", "precursor": "RuCl4", "co_reactants": ["AlH3(N(CH3)3)"], "about": "A calculated cycle of thermal atomic layer deposition (ALD), in growth on one face of the film itself, so it says nothing of nucleation on another material. Its values are calculated, and use a measurement only where they say so. The precursor and the process may never have been tried, and volatility wasn't calculated. * marks an adsorbed species, (g) a gas and (s) a solid. Formulas show which atoms are joined, and no multiple bonds.", "caveat": "In rev-vdW-DF2's tests of this slab with Cl, CO and an adatom, a finer k-mesh than the energies' moved an energy of adsorption by up to 0.007 eV (0.4%), a wider cell (where the site was the same) by 0.01 eV (0.6%), and more held layers by 0.05 eV (2.7%), where the percentages are of those energies' mean size. The clean slab has no moment in rev-vdW-DF2, but r²SCAN+rVV10 has a magnetic state that is 1 meV an atom lower, which isn't used.", "series": ["Thermal ALD on RuAl(110) with AlH3(N(CH3)3), in which the metal's precursor changes", "Thermal ALD on RuAl(110) from RuCl4, in which the co-reactant changes", "Thermal ALD from RuCl4 and AlH3(N(CH3)3), in which the film or its face changes"], "conditions": "RuCl4 at 10 Pa for 2 s, then AlH3(N(CH3)3) at 100 Pa for 10 s, each followed by 5 s in vacuum. Single RuCl4 units are in equilibrium with larger molecules, which are taken to land as such units with no barrier.", "method": {"slab": "The slab was cut from the crystal at rev-vdW-DF2's lattice (a = 2.993 Å), and is 6.3 Å thick, with its lowest 50% of atoms held and Al and Ru outermost. In rev-vdW-DF2 its surface energy is 42% above that of the lowest face that was tried, (100), at chemical potentials midway between those of the film's equilibria with its two neighbouring solids.", "dft": "Plane-wave PAW DFT in our DFT code. Each adsorbed fragment and each step was calculated alone on a slab about 11 to 14 Å wide. Learned potentials proposed poses and paths, and rev-vdW-DF2 gave the structures and the adsorbates' harmonic vibrations. r²SCAN+rVV10, optB88-vdW and RPBE are single points on those. optB88-vdW is close kin to rev-vdW-DF2, so their agreement shows little. RPBE has no dispersion, and can leave a molecule unbound on those structures, which acts as a false barrier to its landing, so its kinetics means little for bulky precursors. r²SCAN+rVV10 would make this slab a magnet, so for states with a moment it ran without spin, and rev-vdW-DF2's change with spin was added. ", "network": "The steps were listed by rule: the loss of each ligand, the scissions of small fragments, chosen transfers of H and of ligands, and the ways to volatile products. A step outside that list may be faster. A metal complex or silane that any of our cycles doses is taken only in the pose in which it lands, even where a step makes it on the face. Some have a form that is lower by 0.2 to about 2 eV, so such a step can be far too slow. A larger ligand breaks down only by the one or two routes that a rough search with the learned potential PET-MAD found easiest, and takes H in one order. That choice matters: for one Ru precursor, adding other cycles' carbon fragments cut the growth 7 to 600 times, and the precursor's own deposition thousands of times. The co-reactant by itself runs on all this cycle's steps, which depend on the precursor's ligands, so its own deposit, and whether growth counts as self-limited, can differ greatly between cycles on one face.", "rates": "Harmonic transition-state theory, on the adsorbates' own modes less a saddle's lowest, with those under 50 cm⁻¹ raised to that, and ideal gases with their full entropy. There's no tunnelling, and equivalent paths count once. Diffusion and a molecule's landing in its adsorbed state are assumed to have no barrier. An atom joins or leaves a solid, with no barrier, as a bare adatom. On a flat face a lone one usually lies well above the solid, so the last ligand may leave more easily at a real step or island. A metal atom can also do so with one of the face's O, as at a kink, and in a further run with one halogen. Either can give etching, which may or may not be real. Where DFT's layers of a compound film's own elements, or of Al or Zn, gather into islands, atoms also pass straight between those and the solids, which can speed etching as well as growth, though a step's values are a lone adatom's. Other atoms first have to leave theirs.", "simulation": "Our own mean-field rate equations, with 15 sites a nm² and nothing fitted to measurements, ran from the clean face for up to 100 cycles. Residues can go on building up for thousands, so even a growth that isn't marked as still changing may later fall, or stop. By-products never return, one with a metal, Si or B but no C or H leaves no faster than its vapour pressure in that functional allows (where it isn't also a reactant, and the calculated solids and 100 Pa of O2 can make it up; RPBE's is often many powers of ten above the others', and can give false etching), and the face keeps its structure. In a cycle, residues stay on top and block the face, and a solid that their chemical potentials favour is only noted. The precursor was also run by itself, on the steps that all its cycles on this face share, and once more with its metal's carbides, nitrides, oxides and phosphides free to grow and one atomic layer of the film within reach. Any carbon of its own can also become graphite, with no barrier, in a third such run, and in no other. In those three its own O, and its N except on a nitride, are crowded as its other fragments are. No other solid has a surface of its own, so the model can miss the growth of an oxide that ends a real window. The cycles ended sooner only where they repeated exactly, or were very slow to integrate. Any others are marked as still changing if their deposit varied by over 5% plus 0.005 atoms a nm² in the last 30, unless they swing. A swing's mean can depend on the time steps. The metal and each calculated compound of the film's two elements can grow, with no barrier to nucleation or to mixing, though a bare metal atom reaches a compound only through its pure solid, and one atomic layer of the earlier film can react in each cycle, or in the whole of a reactant's run by itself. Many windows rest on that depth. Bare foreign adatoms that are under 1e-20 a site name no solid, unless the face also holds islands of them, or bare carbon chains. A gas whose solids weren't calculated is assumed to have another halide's vapour pressure: RuCl3 takes RuI3's. In rev-vdW-DF2 at 300 °C, 37 pairs of one metal's like chlorides, bromides and iodides, of which at least one was under 100 Pa, differed by a mean 0.8 powers of ten (6% of the free energy of vaporisation), and Mo's and Rh's fluorides by up to 4.", "crowding": "A fragment's binding weakens as in DFT's layers of it, or of one with the same two or more atoms other than H, and steeply beyond the densest, which a small cell can make too sharp for a large ligand. Any other, and NH3, is raised by the layer's spreading pressure times its van der Waals footprint, and if it's volatile by at most its binding. Any attraction in DFT's layers is left out, unless single atoms gather into islands. A gas with a calculated vapour pressure counts as volatile above 1e-4 Pa, a sharp switch that can itself start or stop the growth. Only this cycle's own layers lend their curves, so another cycle on this face may crowd the same fragment differently. A molecule that may lie on top of the layer takes almost no room, so one that evaporates slowly can pile up past a layer. A metal complex's saddle is raised as its reactants are, and any other by the mean of its two sides. There are no hydrogen bonds between unlike species, so NH3 and H2O are hindered too much. In 5678 of our rev-vdW-DF2 calculations of a fragment or a saddle in a layer of another, made after this rule was chosen, the mean rise was 0.52 eV, and 0.80 eV by this rule, whose mean error was 0.50 eV (77% of the rises' mean size). 40% of those layers were of O, CO, Cl or F, and 75% on pure metals. A full layer can jam, since a step's products need their whole size in it, which can give a false lack of growth. Growth can be very sensitive to those sizes: making one residue 7% smaller cut one cycle's a hundredfold, and giving fragments that differ only in H their own sizes, in place of one, moved some onsets by over 200 K, in several functionals alike. The model also assumes that H crowds only H, that bare metal atoms crowd only each other, that a co-reactant's own O, N, halogen, Si, B, Al or Zn species crowd only each other (but for O beside a halide or oxide precursor), and that all the rest crowd each other. In DFT's layers those groups do crowd each other. The assumption stands in for a real layer's defects and for reactions on top of it, so the groups' amounts can add up to more than a real face holds. One further run has a single group. Where a layer was calculated in two cells, and its lone fragment binds more strongly in the wider one than in the narrower, that gain is left out, as is any smaller repulsion. Once off its Al, the alane's amine is crowded with the precursor's residues, on its own layer's curve, but is raised by at most its binding."}, "checks_against_measurements": ["This model missed our pass mark against published processes (70% of each outcome right, and temperatures within 50 K, better than guessing their median and 75% in order). So did an earlier version, whose cases guided its changes. It ran at its own doses, on flat faces, and is fitted to no case, but wasn't built blind to any. Growth counted, self-limited or not, at any temperature that the paper tried, unless one foreign solid stayed favoured. The figures are rev-vdW-DF2's. Its new cases are too few for a pass. Of 6 processes that grew the metal, it grew it in 3, but all of those are just old cases with one more dose. In 6 that grew an oxide or a nitride, it grew no metal, but nothing else either. For 7 precursors, its temperatures of decomposition were a mean 219 K from the published ones (42% of the absolute temperature; +162 K with its sign), or 120 K (23%; +40 K) if their carbon can become graphite, against 85 K for guessing their median. Many of the published ones are only upper bounds, and one is disputed. On the old cases, which are no test of the changes, it grew the metal in 19 of the 24 that did (RPBE in 4, and rev-vdW-DF2 in 2 if every adsorbate crowds every other), and wrongly in 3 of the 11 that didn't. It was off by 78 K (16%; +58 K) in 18 lowest reported temperatures of growth, against 47 K for guessing, and by 267 K (50%; +255 K) in 8 of decomposition, or 126 K (24%; +37 K) with graphite, against 86 K. Temperatures outside 50 to 650 °C count as those ends, and without graphite 9 of the 15 precursors didn't decompose below 650 °C. Most of the processes that grew the metal burn the ligands of Ru, Rh or Ir, and none confirms the model's growth from a chloride, or of a silicide or an aluminide.", "The model also missed our pass mark on published processes for Co, Cu, Ni, Pt, W and four nitrides, with no silicide or aluminide among them. They were listed beforehand, but the model was then changed after runs on closely related cycles, and a few weren't calculated. In rev-vdW-DF2 it grew the metal in 13 of 15 that did (7 if every adsorbate crowds every other, and 4 in RPBE), though two of those were only a Cu precursor's own decomposition. The count stayed at 13 until more of nitrogen's steps were added, which made it 14, but that came after these results had been seen, so the gain is no test. It grew the metal in just 2 of 12 more that had been set aside as poorer tests. It grew a conducting nitride in 2 of 10 that did, and only from 450 °C. Of 28 that gave an oxide, another nitride or nothing, it wrongly grew the conductor in 11 (4 with that crowding), and nothing in 14. With O₂ or O₃ as the only co-reactant, all 12 processes of Co, Cu, Ni and W really gave oxides, but it gave the metal in 7. It was off by a mean 122 K (23% of the absolute temperature; +89 K with its sign) in 11 lowest reported temperatures of growth, most of all on the nitrides, against 79 K for guessing their median. In 11 temperatures of decomposition, many only bounds and none on Cu or Ni, it was off by 264 K (51%; +264 K), or 135 K (26%; +84 K) with graphite, against 66 K. Those figures count as 650 °C the 2 that didn't grow below that, and the 7 that didn't decompose (1 with graphite).", "Against the tabulated enthalpies of 26 whole reactions of 12 precursors (halides, carbonyls and RuO₄), for each molecule of precursor, the mean absolute error was 1.57 eV (47% of the mean size) in rev-vdW-DF2, 1.59 (47%) in r²SCAN+rVV10, 1.94 (57%) in optB88-vdW and 1.76 (52%) in RPBE. Every one was too far uphill in every method, so the methods' spread doesn't show this error. VASP repeated three of them in all but RPBE, and was a further 0.05 to 0.36 eV uphill (2% to 13% of the error). In rev-vdW-DF2, 93 differences between them of over 0.3 eV (5.1 on average) were 15% off, and 95% had the right sign. So rev-vdW-DF2 missed our pass mark (0.5 eV and 15%). For 3 that burn two precursors' ligands, the mean absolute error was 5.53 eV (8.9% of the mean size) in rev-vdW-DF2, 4.46 (7.1%) in r²SCAN+rVV10, 5.67 (9.1%) in optB88-vdW and 4.88 (7.8%) in RPBE. So rev-vdW-DF2 missed our pass mark (the same).", "Against 15 barriers of small molecules on Ru, Rh, Ir and NiAl, derived from measurements (three are those of functionals that match molecular beams, one of them RPBE), the mean absolute error was 0.41 eV (46% of the mean size) in rev-vdW-DF2, 0.50 (55%) in r²SCAN+rVV10, 0.35 (39%) in optB88-vdW and 0.16 (18%) in RPBE. On average rev-vdW-DF2 put the 7 from the gas 0.56 eV (77%) too low, the 5 splittings on the surface 0.29 eV (31%) too low and the 3 recombinations 0.28 eV (22%) too high. In rev-vdW-DF2, 29 differences between them of over 0.2 eV (0.87 on average) were 58% off, and 86% had the right sign. So rev-vdW-DF2 missed our pass mark (0.2 eV and 25%, with differences under 50% off and 85% right in sign). RPBE met it. Trends between faces are barely tested. No measured case had a halogen, a precursor or a large ligand, or was on Mo or a silicide.", "Against 9 binding energies of H, O and small molecules on Ru, Rh and Ir, derived from measurements, the mean absolute error was 0.33 eV (29% of the mean size) in rev-vdW-DF2, 0.49 (43%) in r²SCAN+rVV10, 0.33 (29%) in optB88-vdW and 0.29 (25%) in RPBE. In rev-vdW-DF2, all of them were too strong. RPBE's error is mostly that of NH₃ and two alkanes, which it binds too weakly or not at all. In rev-vdW-DF2, 7 differences between them of over 0.2 eV (0.61 on average) were 25% off, and 100% had the right sign. So rev-vdW-DF2 missed our pass mark (0.2 eV and 25%, with differences under 50% off and 85% right in sign). Trends between faces are barely tested. No measured case had a halogen, a precursor or a large ligand, or was on Mo or a compound."], "this_network": {"fragments": 69, "steps": {"with a saddle": 101, "with an estimated top": 7, "dropped, since a fragment of theirs falls apart by itself": 1}, "layers": 16}, "how_steps_are_given": "Each functional's list is the reaction energy and the barrier (electronic, in eV), and log10 of the rate constant per second at 200, 300 and 400 °C. All are for the bare face, and count from reactants that lie apart, so crowding changes them. A rate is the constant times each reactant's coverage, and a landing's is for one site at its dose's pressure. The bonds and the prefactor are rev-vdW-DF2's, and the prefactor goes with the electronic barrier at 300 °C. The lists of fastest steps rank only scissions, chosen transfers and desorption, and not additions or most other reverse steps, which may be faster.", "cycle": {"simulation": "rev-vdW-DF2's at 75 °C", "outcome": "growth, off the film's composition; the co-reactant by itself, from the clean face, goes on depositing its own metal", "its mean cycle's balance for each Ru atom, to two figures, without traces but with side reactions, which an endless supply of gas can make huge": "3.6 AlH3(N(CH3)3)(g) + 0.55 [RuCl4]2(g) → 0.27 Ru2Al3(s) + 0.46 RuAl2(s) + 0.11 RuCl4(g) + 0.24 AlCl3(g) + 1.6 AlHCl2(g) + 3.6 N(CH3)3(g) + 4.7 H2(g)", "doubt": "For its gases to leave at 75 °C, the model's crowding has to weaken their binding: AlHCl2's by at least 1.6 eV and AlCl3's by at least 1.0 eV. On a real face they may stay, or react in another way.", "route": "One closed route along that cycle's net flows, for one unit of Ru2Al3. Others run beside it, so its net reaction needn't be the balance.", "net": {"reaction": "7 AlH3(N(CH3)3)(g) + [RuCl4]2(g) → Ru2Al3(s) + 4 AlHCl2(g) + 7 N(CH3)3(g) + 17/2 H2(g)", "electronic energy, and free energy at 200, 300 and 400 °C with each gas at 1 bar, in eV": {"rev-vdW-DF2": [-12.62, -20.17, -21.61, -23.07], "r²SCAN+rVV10": [-12.67, -20.22, -21.67, -23.12], "optB88-vdW": [-11.65, -19.2, -20.64, -22.1], "RPBE": [-14.49, -22.04, -23.48, -24.93]}, "agreement": "The functionals agree on the sign at 300 °C, where they differ by up to 2.84 eV, or 13% of its mean size.", "by_other_methods": {"about": "Enthalpy at 298 K, partly from measurement. The gases and the solid's free atoms are in each method, in Gaussians, with rev-vdW-DF2's vibrations. The atoms condense by their elements' measured enthalpies of sublimation (CRC Handbook, 2000), and a compound forms from its elements in rev-vdW-DF2. It has no spin–orbit coupling, whose lowering of a heavy atom would put deposition further downhill. No rate or simulation uses it. Against the tabulated enthalpies of 12 reductions of gaseous halides and oxides by H₂, the mean absolute error was 0.46 eV (20% of the mean size) in ωB97M-V, 0.55 (23%) in ωB97M(2) and 0.35 (15%) in CCSD(T). So ωB97M-V missed our pass mark (0.5 eV and 15%). On the 26 reactions by which the slabs' methods were checked, the mean absolute error was 0.72 eV (21% of the mean size) in ωB97M-V, 0.85 (25%) in ωB97M(2) and 0.32 (9.4%) in CCSD(T). On the 3 that burn ligands, the mean absolute error was 1.68 eV (2.7% of the mean size) in ωB97M-V, 1.68 (2.7%) in ωB97M(2) and 0.32 (2.1%) in CCSD(T) (on the 1 that gave a value). No scored case had Rh or Ir.", "enthalpy_at_25_°C_eV": {"ωB97M-V": -14.48, "ωB97M(2)": -13.43}}}, "doses": [{"dose": "RuCl4", "sum": "[RuCl4]2(g) + 2 AlH2Cl* + 7/2 Al* → 3/2 RuAl(s) + 1/2 RuCl4* + 4 AlHCl2(g)", "steps": [{"step": "[RuCl4]2(g) → 2 RuCl4*", "rev-vdW-DF2": [-10.72, 0.0, 2.1, 0.2, -1.2], "r²SCAN+rVV10": [-11.34, 0.0, 3.4, 1.9, 0.3], "optB88-vdW": [-10.6, 0.0, 2.2, 0.3, -1.1], "RPBE": [-7.82, 0.0, -6.8, -7.2, -7.4]}, {"step": "RuCl4* + Al* → RuCl3* + AlCl*", "times": "3/2", "rev-vdW-DF2": [-0.03, 0.63, 7.2, 8.3, 9.1], "r²SCAN+rVV10": [-0.06, 0.66, 6.9, 8.1, 8.9], "optB88-vdW": [0.0, 0.68, 6.7, 7.9, 8.8], "RPBE": [-0.3, 0.8, 5.3, 6.8, 7.8], "bonds_at_the_saddle": "Ru–Cl 2.66 Å, Cl–Al 2.54 Å", "log10_prefactor": 13.8}, {"step": "RuCl3* → RuCl2* + Cl*", "times": "3/2", "rev-vdW-DF2": [-0.45, 0.12, 11.4, 11.6, 11.7], "r²SCAN+rVV10": [-0.44, 0.17, 10.9, 11.2, 11.4], "optB88-vdW": [-0.47, 0.1, 11.6, 11.8, 11.9], "RPBE": [-0.59, 0.05, 12.2, 12.3, 12.3], "bonds_at_the_saddle": "Ru–Cl 3.06 Å", "log10_prefactor": 12.7}, {"step": "AlH2Cl* → AlHCl* + H*", "times": "2", "rev-vdW-DF2": [0.02, 0.02, 12.5, 12.6, 12.7], "r²SCAN+rVV10": [0.01, 0.03, 12.7, 12.8, 12.8], "optB88-vdW": [0.03, 0.03, 12.4, 12.6, 12.7], "RPBE": [0.05, 0.05, 12.3, 12.4, 12.5], "bonds_at_the_saddle": "Al–H 2.43 Å", "log10_prefactor": 12.9}, {"step": "RuCl2* → RuCl* + Cl*", "times": "3/2", "rev-vdW-DF2": [-0.27, 0.41, 8.0, 8.8, 9.3], "r²SCAN+rVV10": [-0.23, 0.38, 8.4, 9.1, 9.6], "optB88-vdW": [-0.25, 0.41, 8.1, 8.8, 9.4], "RPBE": [-0.36, 0.39, 8.3, 9.0, 9.5], "bonds_at_the_saddle": "Ru–Cl 3.33 Å", "log10_prefactor": 12.4}, {"step": "RuCl* → Ru* + Cl*", "times": "3/2", "rev-vdW-DF2": [0.26, 0.54, 6.6, 7.6, 8.3], "r²SCAN+rVV10": [0.22, 0.55, 6.5, 7.6, 8.3], "optB88-vdW": [0.29, 0.55, 6.6, 7.6, 8.3], "RPBE": [0.52, 0.76, 4.3, 5.7, 6.7], "bonds_at_the_saddle": "Ru–Cl 2.88 Å", "log10_prefactor": 12.4}, {"step": "Al* + Cl* → AlCl*", "times": "1/2", "rev-vdW-DF2": [-0.32, 0.32, 9.6, 10.2, 10.6], "r²SCAN+rVV10": [-0.36, 0.41, 8.7, 9.4, 10.0], "optB88-vdW": [-0.38, 0.27, 10.1, 10.6, 11.0], "RPBE": [-0.73, 0.2, 10.9, 11.2, 11.5], "bonds_at_the_saddle": "Al–Cl 2.44 Å", "log10_prefactor": 13.0}, {"step": "AlCl* + H* → AlHCl*", "times": "2", "rev-vdW-DF2": [-0.06, 0.0, 13.0, 13.1, 13.1], "r²SCAN+rVV10": [-0.06, 0.0, 13.0, 13.1, 13.1], "optB88-vdW": [-0.08, 0.0, 13.0, 13.1, 13.1], "RPBE": [-0.09, 0.0, 13.0, 13.1, 13.1], "bonds_at_the_saddle": "Al–H 2.45 Å", "log10_prefactor": 13.1}, {"step": "AlHCl* + Cl* → AlHCl2*", "times": "4", "rev-vdW-DF2": [0.18, 0.32, 9.4, 10.0, 10.4], "r²SCAN+rVV10": [0.2, 0.34, 9.1, 9.7, 10.2], "optB88-vdW": [0.12, 0.29, 9.7, 10.2, 10.6], "RPBE": [0.09, 0.27, 9.9, 10.4, 10.7], "bonds_at_the_saddle": "Al–Cl 2.64 Å", "log10_prefactor": 12.7}, {"step": "AlHCl2* → AlHCl2(g)", "times": "4", "rev-vdW-DF2": [2.92, 2.92, -13.7, -8.5, -4.8], "r²SCAN+rVV10": [3.31, 3.31, -17.8, -11.9, -7.7], "optB88-vdW": [2.83, 2.83, -12.8, -7.7, -4.1], "RPBE": [2.13, 2.13, -5.3, -1.5, 1.1], "log10_prefactor": 17.2}, {"step": "Ru* → Ru(s)", "times": "3/2", "reaction_energy_eV": {"rev-vdW-DF2": -1.53, "r²SCAN+rVV10": -1.58, "optB88-vdW": -1.46, "RPBE": -1.42}}, {"step": "Ru(s) + Al* → RuAl(s)", "times": "3/2", "reaction_energy_eV": {"rev-vdW-DF2": -0.38, "r²SCAN+rVV10": -0.54, "optB88-vdW": -0.37, "RPBE": -0.63}}]}, {"dose": "AlH3(N(CH3)3)", "sum": "3/2 RuAl(s) + 7 AlH3(N(CH3)3)(g) + 1/2 RuCl4* → Ru2Al3(s) + 2 AlH2Cl* + 7/2 Al* + 7 N(CH3)3(g) + 17/2 H2(g)", "steps": [{"step": "AlH3(N(CH3)3)(g) → AlH3(N(CH3)3)*", "times": "7", "rev-vdW-DF2": [-3.71, 0.0, 4.9, 4.9, 4.9], "r²SCAN+rVV10": [-4.13, 0.0, 4.9, 4.9, 4.9], "optB88-vdW": [-3.58, 0.0, 4.9, 4.9, 4.9], "RPBE": [-2.74, 0.0, 4.9, 4.9, 4.9]}, {"step": "AlH3(N(CH3)3)* → AlH3* + N(CH3)3*", "times": "7", "rev-vdW-DF2": [0.11, 0.72, 6.9, 8.1, 9.0], "r²SCAN+rVV10": [0.08, 0.74, 6.6, 7.9, 8.8], "optB88-vdW": [0.15, 0.71, 6.9, 8.2, 9.0], "RPBE": [0.31, 0.67, 7.4, 8.5, 9.3], "bonds_at_the_saddle": "Al–N 3.63 Å", "log10_prefactor": 14.4}, {"step": "RuCl4* → RuCl3* + Cl*", "times": "1/2", "rev-vdW-DF2": [0.3, 0.51, 7.7, 8.6, 9.2], "r²SCAN+rVV10": [0.3, 0.47, 8.0, 8.9, 9.5], "optB88-vdW": [0.38, 0.5, 7.7, 8.6, 9.3], "RPBE": [0.44, 0.5, 7.8, 8.7, 9.3], "bonds_at_the_saddle": "Ru–Cl 3.01 Å", "log10_prefactor": 13.0}, {"step": "N(CH3)3* → N(CH3)3(g)", "times": "7", "rev-vdW-DF2": [1.11, 1.11, 6.0, 7.9, 9.1], "r²SCAN+rVV10": [1.25, 1.25, 4.5, 6.6, 8.1], "optB88-vdW": [1.16, 1.16, 5.5, 7.4, 8.7], "RPBE": [0.13, 0.13, 13.0, 13.1, 13.1], "log10_prefactor": 17.7}, {"step": "RuCl3* → RuCl2* + Cl*", "times": "1/2", "values": "as above"}, {"step": "AlH3* → AlH2* + H*", "times": "5", "rev-vdW-DF2": [0.04, 0.04, 12.3, 12.4, 12.6], "r²SCAN+rVV10": [0.02, 0.04, 12.6, 12.7, 12.8], "optB88-vdW": [0.05, 0.05, 12.2, 12.4, 12.5], "RPBE": [0.07, 0.07, 12.0, 12.2, 12.3], "bonds_at_the_saddle": "Al–H 2.45 Å", "log10_prefactor": 12.8}, {"step": "RuCl2* → RuCl* + Cl*", "times": "1/2", "values": "as above"}, {"step": "AlH2* → AlH* + H*", "times": "5", "rev-vdW-DF2": [-0.13, 0.06, 12.9, 13.0, 13.0], "r²SCAN+rVV10": [-0.18, 0.06, 12.8, 12.9, 13.0], "optB88-vdW": [-0.05, 0.07, 12.8, 12.9, 12.9], "RPBE": [0.01, 0.07, 12.8, 12.9, 13.0], "bonds_at_the_saddle": "Al–H 2.51 Å", "log10_prefactor": 13.5}, {"step": "RuCl* → Ru* + Cl*", "times": "1/2", "values": "as above"}, {"step": "AlH3* + Cl* → AlH3Cl*", "times": "2", "rev-vdW-DF2": [0.35, 0.49, 7.2, 8.1, 8.8], "r²SCAN+rVV10": [0.27, 0.6, 6.1, 7.2, 8.0], "optB88-vdW": [0.34, 0.41, 8.1, 8.9, 9.4], "RPBE": [0.09, 0.26, 9.7, 10.2, 10.5], "bonds_at_the_saddle": "Al–Cl 2.15 Å", "log10_prefactor": 12.5}, {"step": "AlH3Cl* → AlH2Cl* + H*", "times": "2", "rev-vdW-DF2": [-1.09, 0.02, 13.0, 13.1, 13.1], "r²SCAN+rVV10": [-1.14, 0.03, 13.0, 13.1, 13.1], "optB88-vdW": [-1.06, 0.03, 13.0, 13.1, 13.1], "RPBE": [-1.09, 0.02, 13.0, 13.1, 13.1], "bonds_at_the_saddle": "Al–H 2.46 Å", "log10_prefactor": 13.3}, {"step": "AlH* → Al* + H*", "times": "5", "rev-vdW-DF2": [-0.24, 0.02, 13.0, 13.1, 13.1], "r²SCAN+rVV10": [-0.27, 0.02, 13.0, 13.1, 13.1], "optB88-vdW": [-0.23, 0.03, 13.0, 13.1, 13.1], "RPBE": [-0.21, 0.02, 13.0, 13.1, 13.1], "bonds_at_the_saddle": "Al–H 2.25 Å", "log10_prefactor": 13.2}, {"step": "2 RuAl(s) + Al* → Ru2Al3(s)", "times": "3/4", "reaction_energy_eV": {"rev-vdW-DF2": 0.04, "r²SCAN+rVV10": -0.12, "optB88-vdW": 0.08, "RPBE": -0.21}}, {"step": "2 H* → H2*, with no saddle by assumption", "times": "17/2", "note": "Many starts of H2* fell apart as they relaxed on the learned potential PET-MAD, so the simulation lets it split and rejoin with no saddle, beside any path that has one. DFT didn't test that.", "reaction_energy_eV": {"rev-vdW-DF2": 0.52, "r²SCAN+rVV10": 0.66, "optB88-vdW": 0.5, "RPBE": 0.49}}, {"step": "H2* → H2(g)", "times": "17/2", "rev-vdW-DF2": [0.78, 0.78, 6.4, 7.8, 8.7], "r²SCAN+rVV10": [0.94, 0.94, 4.7, 6.4, 7.5], "optB88-vdW": [0.69, 0.69, 7.4, 8.6, 9.4], "RPBE": [0.56, 0.56, 8.7, 9.7, 10.4], "log10_prefactor": 14.7}, {"step": "Ru* → Ru(s)", "times": "1/2", "values": "as above"}, {"step": "2/3 Ru(s) + Al* → 1/3 Ru2Al3(s)", "times": "3/4", "reaction_energy_eV": {"rev-vdW-DF2": -0.24, "r²SCAN+rVV10": -0.4, "optB88-vdW": -0.22, "RPBE": -0.49}}]}]}, "competing_reactions": {"fastest_steps_of_each_reactant_and_ligand": {"RuCl4*": [{"step": "RuCl4* → RuCl3* + Cl*", "values": "as above"}, {"step": "RuCl4* + Al* → RuCl3* + AlCl*", "values": "as above"}, {"step": "RuCl4* + AlH2* → RuCl3* + AlH2Cl*", "note": "In DFT further bonds parted beyond its top.", "rev-vdW-DF2": [-0.49, 0.81, 4.4, 5.9, 6.9], "r²SCAN+rVV10": [-0.58, 0.81, 4.4, 5.9, 6.9], "optB88-vdW": [-0.39, 0.83, 4.2, 5.7, 6.8], "RPBE": [-0.63, 1.02, 2.2, 4.0, 5.3], "bonds_at_the_saddle": "Ru–Cl 2.58 Å, Cl–Al 2.45 Å", "log10_prefactor": 13.0}, {"step": "RuCl4* → RuCl4(g)", "rev-vdW-DF2": [5.91, 5.91, -43.6, -32.8, -25.3], "r²SCAN+rVV10": [6.32, 6.32, -48.0, -36.4, -28.3], "optB88-vdW": [5.86, 5.86, -43.0, -32.4, -24.9], "RPBE": [4.04, 4.04, -23.7, -16.4, -11.3], "log10_prefactor": 19.1}], "AlH3(N(CH3)3)*": [{"step": "AlH3(N(CH3)3)* → AlH2(N(CH3)3)* + H*", "rev-vdW-DF2": [-0.33, 0.07, 12.9, 13.0, 13.0], "r²SCAN+rVV10": [-0.51, 0.07, 12.8, 12.9, 13.0], "optB88-vdW": [-0.22, 0.09, 12.7, 12.8, 12.9], "RPBE": [-0.31, 0.08, 12.8, 12.9, 13.0], "bonds_at_the_saddle": "Al–H 2.48 Å", "log10_prefactor": 13.6}, {"step": "AlH3(N(CH3)3)* → AlH3* + N(CH3)3*", "values": "as above"}, {"step": "AlH3(N(CH3)3)* → AlH3(N(CH3)3)(g)", "rev-vdW-DF2": [3.71, 3.71, -21.8, -15.1, -10.4], "r²SCAN+rVV10": [4.13, 4.13, -26.4, -18.8, -13.6], "optB88-vdW": [3.58, 3.58, -20.4, -13.9, -9.4], "RPBE": [2.74, 2.74, -11.5, -6.5, -3.1], "log10_prefactor": 17.5}], "N(CH3)3*": [{"step": "N(CH3)3* → CH3N(CH2)CH3* + H*", "rev-vdW-DF2": [-0.24, 0.6, 7.7, 8.6, 9.2], "r²SCAN+rVV10": [-0.4, 0.58, 7.8, 8.7, 9.3], "optB88-vdW": [-0.07, 0.71, 6.5, 7.6, 8.3], "RPBE": [-0.03, 0.77, 5.9, 7.1, 7.9], "bonds_at_the_saddle": "C–H 1.50 Å", "log10_prefactor": 13.8}, {"step": "N(CH3)3* → N(CH3)3(g)", "values": "as above"}]}, "the_precursor_alone": {"about": "One dose and purge of the precursor on the clean face at 400 °C, in rev-vdW-DF2's simulation.", "gases_given_off_less_taken_up_per_nm2": {"Cl2(g)": 24, "RuCl4(g)": -20, "AlCl3(g)": 7.5, "RuCl3(g)": 0.031}, "left_on_each_nm2": {"Cl*": 8.1}, "doubt": "For its gases to leave at 400 °C, the model's crowding has to weaken their binding: Cl2's by at least 2.3 eV. On a real face they may stay, or react in another way.", "one_of_its_routes": "RuCl4(g) → Ru(s) + 2 Cl2(g)", "steps": [{"step": "RuCl4(g) → RuCl4*", "rev-vdW-DF2": [-5.91, 0.0, 3.7, 3.7, 3.6], "r²SCAN+rVV10": [-6.32, 0.0, 3.3, 3.7, 3.6], "optB88-vdW": [-5.86, 0.0, 3.7, 3.7, 3.6], "RPBE": [-4.04, 0.0, 3.7, 3.7, 3.6]}, {"step": "RuCl4* → RuCl3* + Cl*", "values": "as above"}, {"step": "RuCl3* → RuCl2* + Cl*", "values": "as above"}, {"step": "RuCl2* → RuCl* + Cl*", "values": "as above"}, {"step": "RuCl* → Ru* + Cl*", "values": "as above"}, {"step": "2 Cl* → Cl2(g)", "times": "2", "note": "No minimum was found for Cl2*, whose pieces stand for it.", "rev-vdW-DF2": [4.57, 4.57, -32.3, -24.0, -18.1], "r²SCAN+rVV10": [5.01, 5.01, -37.1, -27.9, -21.5], "optB88-vdW": [4.54, 4.54, -32.1, -23.8, -18.0], "RPBE": [3.67, 3.67, -22.8, -16.1, -11.4], "log10_prefactor": 16.2}, {"step": "Ru* → Ru(s)", "values": "as above"}]}, "by_thermodynamics": {"about": "Each reactant's most favourable overall reaction by itself or with the film, whatever its rate, among the calculated solids and this network's gases, by rev-vdW-DF2's free energy at 300 °C.", "RuCl4": {"reaction": "4/3 RuAl(s) + RuCl4(g) → 4/3 AlCl3(s) + 7/3 Ru(s)", "electronic energy, and free energy at 200, 300 and 400 °C with each gas at 1 bar, in eV": {"rev-vdW-DF2": [-5.93, -4.76, -4.53, -4.3], "r²SCAN+rVV10": [-6.05, -4.88, -4.65, -4.42], "optB88-vdW": [-6.16, -4.99, -4.76, -4.54], "RPBE": [-4.02, -2.85, -2.62, -2.4]}, "agreement": "The functionals agree on the sign at 300 °C, where they differ by up to 2.14 eV, or 52% of its mean size."}, "AlH3(N(CH3)3)": {"reaction": "AlH3(N(CH3)3)(g) → AlN(s) + 3 CH4(g)", "electronic energy, and free energy at 200, 300 and 400 °C with each gas at 1 bar, in eV": {"rev-vdW-DF2": [-4.87, -5.97, -6.21, -6.44], "r²SCAN+rVV10": [-5.29, -6.39, -6.63, -6.86], "optB88-vdW": [-4.94, -6.04, -6.27, -6.5], "RPBE": [-4.98, -6.09, -6.32, -6.55]}, "agreement": "The functionals agree on the sign at 300 °C, where they differ by up to 0.42 eV, or 7% of its mean size."}}, "decomposition_in_the_gas": {"method": "Single points in Gaussian bases in our DFT code, on PBE0-D3(BJ) structures, for the single steps that a search with the learned potential OrbMol-v2 found likeliest. Saddles have transition-state theory's rates, and bonds that break without one a ceiling, from rejoining at every collision. The rates are for 10 Pa of the vapour in 100 Pa of N2, and are forward ones alone, so less is lost where the products rejoin. Surfaces, chains and routes of several steps aren't counted, and can be far faster. Against 5 measured rates of silanes' and aluminium alkyls' eliminations at high pressure, the rates were off by a mean factor of 18.1 in ωB97M-V, 19.8 in PBE0-D3(BJ) and 86.0 in r²SCAN-D4. As free-energy barriers, in ωB97M-V, 8 differences between them of over 0.2 eV (0.68 on average) were 29% off, and 100% had the right sign. So ωB97M-V missed our pass mark (tenfold, with differences under 50% off and 85% right in sign). No transition metal's rate was checked, nor the slowing at low pressure. These rates aren't in the simulation.", "RuCl4": {"fastest_at_400_°C": "RuCl4 → RuCl3 + Cl", "doubts": ["Some of these results are doubtful; see the notes after them."], "log10 of a ceiling on the calculated channels' forward rate per second at 200, 300 and 400 °C": {"ωB97M-V": [-10.2, -6.2, -3.5], "PBE0-D3(BJ)": [-10.6, -6.5, -3.8], "r²SCAN-D4": [-12.3, -7.9, -4.9], "ωB97M(2)": [-12.5, -8.1, -5.0], "CCSD(T)": [-9.8, -5.9, -3.2]}, "notes_on_the_results": {"doubts": ["The fastest channel, RuCl4 → RuCl3 + Cl, needs a change of spin, so its real rate may be lower by many powers of ten."]}}, "AlH3(N(CH3)3)": {"fastest_at_400_°C": "AlH3(N(CH3)3) → AlH3 + N(CH3)3", "log10 of a ceiling on the calculated channels' forward rate per second at 200, 300 and 400 °C": {"ωB97M-V": [2.3, 4.2, 5.3], "PBE0-D3(BJ)": [2.3, 4.2, 5.3], "r²SCAN-D4": [2.0, 4.1, 5.2], "ωB97M(2)": [2.2, 4.2, 5.3], "CCSD(T)": [2.1, 4.1, 5.3]}}}}, "simulated_growth": {"about": "Simulated every 25 °C. Growth is the metal's atoms a nm² in the last cycle, and counts from 0.15. It's unlimited, as in chemical vapour deposition, if it's over 30 or if a dose of the precursor by itself still deposits over a quarter as much after 200 to 1,900 s of it, on the shared steps, which lack any traps or routes that this cycle's add. That deposit may then still be changing, by tenfold or more. What one reactant deposits otherwise is named at about that share, and etching is a net loss of the metal. Such rates assume an endless supply of gas. Self-limited growth needn't be saturated, since the cycle may clear the residues that stop a reactant by itself. A window is where growth is self-limited, the metal's share of the deposit is within 9 at.% of the film's, the precursor doesn't go on depositing with its residues, and no foreign solid is named. One is named only if it's favoured at the end of every dose (in unlimited growth, of the precursor's), among the elements and the incomplete set of compounds, nearly all binary, that were calculated. The face also has to hold over one atom a nm² of each of its foreign elements, even if only in whole ligands, so a solid may be favoured within a window too. Of several, the one that gains most for each of its atoms is named, though another may be more stable. Where the cycles swing, and no solid passes that test in all of them, one that passes it in over half of them is named. All four functionals put every checked deposition from a halide, a carbonyl or RuO4 too far uphill, by about half of its enthalpy's mean size, so a lack of growth, or etching, may be false even where they agree.", "doubt": "Any metal from the precursor by itself grows at this compound face's rates, though it would soon cover the face, so such growth may be false. No calculated solid limits how fast AlHCl2 can leave, so that volatility is assumed. AlCl or AlCl3 or RuCl3 (which is assumed to be as volatile as RuI3) leaves as fast as its vapour pressure in the model allows at 175 to 250 and 400 to 600 °C in rev-vdW-DF2; 275 to 600 °C in r²SCAN+rVV10; 75, 150 to 225 and 425 to 650 °C in optB88-vdW; 100 °C in RPBE. That rate is an upper bound, and the pressure can be several powers of ten off, so any etching, onset or end of growth there is unsure. Each functional takes free RuCl4 at its own lowest spin, with 0 unpaired electrons in rev-vdW-DF2, but 4 in r²SCAN+rVV10. On the face they all began from rev-vdW-DF2's spin, so one that favours another may bind it too weakly, by up to several tenths of an eV. At 175 to 200 °C in rev-vdW-DF2; 275 to 300 °C in r²SCAN+rVV10; 150 to 175 °C in optB88-vdW; 50 °C in RPBE the cycles don't settle, but swing, and their mean is given. Such swings need the model's uniform layer, and may not be real. In rev-vdW-DF2 at 125 to 400 °C a dose converts or removes nearly all of the main solid in the one layer within reach, so with a deeper reach it might go on.", "rev-vdW-DF2": {"outcomes": {"50 °C": "no growth of RuAl, with solid AlCl3 favoured; the co-reactant by itself, from the clean face, goes on depositing its own metal", "75 to 100 °C": "growth, off the film's composition; the co-reactant by itself, from the clean face, goes on depositing its own metal", "125 to 150 °C": "growth, off the film's composition; a dose converts or removes nearly all of the main solid within reach, so the amounts may depend on that assumed depth; the co-reactant by itself, from the clean face, goes on depositing its own metal", "175 °C": "the cycles deposit an excess of the co-reactant's metal, off the film's composition; a dose converts or removes nearly all of the main solid within reach, so the amounts may depend on that assumed depth; the co-reactant by itself, from the clean face, goes on depositing its own metal", "200 °C": "the cycles deposit an excess of the co-reactant's metal, off the film's composition, with solid Al4C3 favoured; a dose converts or removes nearly all of the main solid within reach, so the amounts may depend on that assumed depth; the co-reactant by itself, from the clean face, goes on depositing its own metal", "225 °C": "the cycles deposit an excess of the co-reactant's metal, off the film's composition, with solid AlN favoured; a dose converts or removes nearly all of the main solid within reach, so the amounts may depend on that assumed depth; the co-reactant by itself, from the clean face, goes on depositing its own metal", "250 to 375 °C": "the cycles deposit an excess of the co-reactant's metal, off the film's composition, with solid C favoured; a dose converts or removes nearly all of the main solid within reach, so the amounts may depend on that assumed depth; the co-reactant by itself, from the clean face, goes on depositing its own metal", "400 to 450 °C": "unlimited growth, off the film's composition, with solid C favoured; a dose converts or removes nearly all of the main solid within reach, so the amounts may depend on that assumed depth; the co-reactant by itself, from the clean face, goes on depositing its own metal", "475 to 650 °C": "unlimited growth, off the film's composition, with solid C favoured; the co-reactant by itself, from the clean face, goes on depositing its own metal"}, "°C": [100, 150, 200, 250, 300, 350, 400], "Ru in a cycle": [5.5, 8.8, 2.7, 20, 22, 23, 32], "Al in a cycle": [12, 28, 90, 8300000, 6200000, 11000000, 11000000], "Ru from the precursor alone": [0, 0, 0.011, 0.28, 1.5, 2.7, 12], "atoms from AlH3(N(CH3)3) alone, in one dose after a long exposure of the clean face": [3400000, 9800000, 11000000, 12000000, 12000000, 11000000, 11000000], "where_the_layer_swings_from_cycle_to_cycle_so_that_the_last_ones'_mean_is_given": "75 and 175 to 200 °C", "at_50_°C_where_the_cycles_give_no_growth": {"left_on_each_nm2": {"AlH2Cl*": 9.8, "Al*": 7.9, "H*": 7.9, "RuCl4*": 3.9}, "most_limiting_step": "AlHCl* + Cl* → AlHCl2*, in the dose and purge of AlH3(N(CH3)3). Its barrier on the bare face is 0.32 eV. Made ten times faster both ways, it raises the growth a few cycles later from 0.097 to 2.9, the most of 17 tried that pile up no residue. Over the last 20 of 200 more cycles the mean growth is 2.9 with that haste, and 0.097 without."}}, "r²SCAN+rVV10": {"outcomes": {"50 °C": "no growth of RuAl, with solid AlCl3 favoured; the co-reactant by itself, from the clean face, goes on depositing its own metal", "75 °C": "no growth of RuAl; the co-reactant by itself, from the clean face, goes on depositing its own metal", "100 °C": "growth; a dose converts or removes nearly all of the main solid within reach, so the amounts may depend on that assumed depth; the co-reactant by itself, from the clean face, goes on depositing its own metal", "125 °C": "growth; the co-reactant by itself, from the clean face, goes on depositing its own metal", "150 to 175 °C": "growth, off the film's composition; a dose converts or removes nearly all of the main solid within reach, so the amounts may depend on that assumed depth; the co-reactant by itself, from the clean face, goes on depositing its own metal", "200 to 225 °C": "the cycles deposit an excess of the co-reactant's metal, off the film's composition; a dose converts or removes nearly all of the main solid within reach, so the amounts may depend on that assumed depth; the co-reactant by itself, from the clean face, goes on depositing its own metal", "250 to 275 °C": "the cycles deposit an excess of the co-reactant's metal, off the film's composition, with solid AlN favoured; a dose converts or removes nearly all of the main solid within reach, so the amounts may depend on that assumed depth; the co-reactant by itself, from the clean face, goes on depositing its own metal", "300 to 325 °C": "the cycles deposit an excess of the co-reactant's metal, off the film's composition, with solid C favoured; the co-reactant by itself, from the clean face, goes on depositing its own metal", "350 °C": "unlimited growth, off the film's composition, with solid C favoured; the co-reactant by itself, from the clean face, goes on depositing its own metal", "375 to 650 °C": "the cycles deposit an excess of the co-reactant's metal, off the film's composition, with solid C favoured; a dose converts or removes nearly all of the main solid within reach, so the amounts may depend on that assumed depth; the co-reactant by itself, from the clean face, goes on depositing its own metal"}, "°C": [100, 150, 200, 250, 300, 350, 400], "Ru in a cycle": [4.0, 4.5, 21, 7.1, 0.63, 2.3, 23], "Al in a cycle": [4.5, 9.0, 61, 3300000, 200000, 200000, 2100000], "Ru from the precursor alone": [0, 0, 0, 0.013, 0.14, 0.82, 1.1], "atoms from AlH3(N(CH3)3) alone, in one dose after a long exposure of the clean face": [2100000, 9100000, 11000000, 12000000, 12000000, 11000000, 11000000], "where_the_layer_swings_from_cycle_to_cycle_so_that_the_last_ones'_mean_is_given": "125 and 275 to 300 °C", "at_75_°C_where_the_cycles_give_no_growth": {"left_on_each_nm2": {"AlH2Cl*": 10, "Al*": 7.9, "H*": 7.9, "RuCl4*": 4.0}, "most_limiting_step": "RuCl4* + Al* → RuCl3* + AlCl*, in the dose and purge of AlH3(N(CH3)3). Its barrier on the bare face is 0.66 eV. Made ten times faster both ways, it raises the growth a few cycles later from 0.0086 to 0.02, the most of 18 tried that pile up no residue. Over the last 20 of 200 more cycles the mean growth is 0.02 with that haste, and 0.0086 without."}}, "optB88-vdW": {"outcomes": {"50 °C": "growth, with solid AlCl3 favoured; the co-reactant by itself, from the clean face, goes on depositing its own metal", "75 to 100 °C": "growth, off the film's composition; the co-reactant by itself, from the clean face, goes on depositing its own metal", "125 to 175 °C": "growth, off the film's composition; a dose converts or removes nearly all of the main solid within reach, so the amounts may depend on that assumed depth; the co-reactant by itself, from the clean face, goes on depositing its own metal", "200 °C": "the cycles deposit an excess of the co-reactant's metal, off the film's composition, with solid AlN favoured; the co-reactant by itself, from the clean face, goes on depositing its own metal", "225 °C": "the cycles deposit an excess of the co-reactant's metal, off the film's composition, with solid AlN favoured; a dose converts or removes nearly all of the main solid within reach, so the amounts may depend on that assumed depth; the co-reactant by itself, from the clean face, goes on depositing its own metal", "250 to 375 °C": "the cycles deposit an excess of the co-reactant's metal, off the film's composition, with solid C favoured; a dose converts or removes nearly all of the main solid within reach, so the amounts may depend on that assumed depth; the co-reactant by itself, from the clean face, goes on depositing its own metal", "400 to 450 °C": "unlimited growth, off the film's composition, with solid C favoured; a dose converts or removes nearly all of the main solid within reach, so the amounts may depend on that assumed depth; the co-reactant by itself, from the clean face, goes on depositing its own metal", "475 to 650 °C": "unlimited growth, off the film's composition, with solid C favoured; the co-reactant by itself, from the clean face, goes on depositing its own metal"}, "°C": [100, 150, 200, 250, 300, 350, 400], "Ru in a cycle": [5.5, 0.3, 2.2, 19, 22, 22, 29], "Al in a cycle": [11, 0.95, 11000, 11000000, 9900000, 11000000, 11000000], "Ru from the precursor alone": [0, 0, 0.008, 0.19, 1.3, 2.2, 8.2], "atoms from AlH3(N(CH3)3) alone, in one dose after a long exposure of the clean face": [4600000, 13000000, 13000000, 12000000, 12000000, 11000000, 11000000], "still_changing_in_the_last_cycle": "100 °C", "where_the_layer_swings_from_cycle_to_cycle_so_that_the_last_ones'_mean_is_given": "150 to 175 °C"}, "RPBE": {"outcomes": {"50 °C": "growth; a dose converts or removes nearly all of the main solid within reach, so the amounts may depend on that assumed depth; the co-reactant by itself, from the clean face, goes on depositing its own metal", "75 °C": "growth; the co-reactant by itself, from the clean face, goes on depositing its own metal", "100 °C": "growth, off the film's composition; a dose converts or removes nearly all of the main solid within reach, so the amounts may depend on that assumed depth; the co-reactant by itself, from the clean face, goes on depositing its own metal", "125 to 200 °C": "the cycles deposit an excess of the co-reactant's metal, off the film's composition; a dose converts or removes nearly all of the main solid within reach, so the amounts may depend on that assumed depth; the co-reactant by itself, from the clean face, goes on depositing its own metal", "225 to 475 °C": "the cycles deposit an excess of the co-reactant's metal, off the film's composition, with solid C favoured; a dose converts or removes nearly all of the main solid within reach, so the amounts may depend on that assumed depth; the co-reactant by itself, from the clean face, goes on depositing its own metal", "500 to 525 °C": "unlimited growth, off the film's composition, with solid C favoured; a dose converts or removes nearly all of the main solid within reach, so the amounts may depend on that assumed depth; the co-reactant by itself, from the clean face, goes on depositing its own metal", "550 to 650 °C": "unlimited growth, off the film's composition, with solid C favoured; the co-reactant by itself, from the clean face, goes on depositing its own metal"}, "°C": [100, 150, 200, 250, 300, 350, 400], "Ru in a cycle": [5.1, 12, 19, 22, 21, 19, 19], "Al in a cycle": [19, 4800, 100000, 1300000, 10000000, 11000000, 11000000], "Ru from the precursor alone": [0, 0, 0, 0, 0, 0, 0.078], "atoms from AlH3(N(CH3)3) alone, in one dose after a long exposure of the clean face": [1500, 27000, 300000, 2300000, 12000000, 11000000, 11000000], "still_changing_in_the_last_cycle": "200 °C", "where_the_layer_swings_from_cycle_to_cycle_so_that_the_last_ones'_mean_is_given": "50 to 75 °C"}, "rev-vdW-DF2, if every adsorbate crowds every other": {"50 °C": "no growth of RuAl; the co-reactant by itself, from the clean face, goes on depositing its own metal", "75 °C": "the cycles deposit an excess of the co-reactant's metal, off the film's composition; the co-reactant by itself, from the clean face, goes on depositing its own metal", "100 to 375 °C": "the cycles deposit an excess of the co-reactant's metal, off the film's composition; a dose converts or removes nearly all of the main solid within reach, so the amounts may depend on that assumed depth; the co-reactant by itself, from the clean face, goes on depositing its own metal", "400 to 475 °C": "unlimited growth, off the film's composition; a dose converts or removes nearly all of the main solid within reach, so the amounts may depend on that assumed depth; the co-reactant by itself, from the clean face, goes on depositing its own metal", "500 to 650 °C": "unlimited growth, off the film's composition; the co-reactant by itself, from the clean face, goes on depositing its own metal"}, "rev-vdW-DF2, if a metal atom can join or leave the film with one halogen, as at a kink": {"50 °C": "no growth of RuAl, with solid AlCl3 favoured; the co-reactant by itself, from the clean face, goes on depositing its own metal", "75 °C": "growth, off the film's composition; a dose converts or removes nearly all of the main solid within reach, so the amounts may depend on that assumed depth; the co-reactant by itself, from the clean face, goes on depositing its own metal", "100 °C": "growth, off the film's composition; the co-reactant by itself, from the clean face, goes on depositing its own metal", "125 to 150 °C": "growth, off the film's composition; a dose converts or removes nearly all of the main solid within reach, so the amounts may depend on that assumed depth; the co-reactant by itself, from the clean face, goes on depositing its own metal", "175 °C": "the cycles deposit an excess of the co-reactant's metal, off the film's composition, with solid C favoured; a dose converts or removes nearly all of the main solid within reach, so the amounts may depend on that assumed depth; the co-reactant by itself, from the clean face, goes on depositing its own metal", "200 °C": "the cycles deposit an excess of the co-reactant's metal, off the film's composition, with solid Al4C3 favoured; a dose converts or removes nearly all of the main solid within reach, so the amounts may depend on that assumed depth; the co-reactant by itself, from the clean face, goes on depositing its own metal", "225 °C": "the cycles deposit an excess of the co-reactant's metal, off the film's composition, with solid AlN favoured; a dose converts or removes nearly all of the main solid within reach, so the amounts may depend on that assumed depth; the co-reactant by itself, from the clean face, goes on depositing its own metal", "250 to 375 °C": "the cycles deposit an excess of the co-reactant's metal, off the film's composition, with solid C favoured; a dose converts or removes nearly all of the main solid within reach, so the amounts may depend on that assumed depth; the co-reactant by itself, from the clean face, goes on depositing its own metal", "400 to 425 °C": "unlimited growth, off the film's composition, with solid C favoured; a dose converts or removes nearly all of the main solid within reach, so the amounts may depend on that assumed depth; the co-reactant by itself, from the clean face, goes on depositing its own metal", "450 to 650 °C": "unlimited growth, off the film's composition, with solid C favoured; the co-reactant by itself, from the clean face, goes on depositing its own metal"}}, "one_simulated_cycle": {"about": "The mean of the last 30 of the 100 cycles, which swing, of rev-vdW-DF2's simulation at 75 °C, on each nm². Only the largest amounts are given.", "doses": [{"dose": "RuCl4", "gases_given_off_less_taken_up": {"AlHCl2(g)": 5.1, "[RuCl4]2(g)": -2.2, "AlCl3(g)": 0.95, "RuCl4(g)": 0.42, "HCN(g)": 0.12, "C2H2(g)": 0.11, "H2(g)": 0.0071}, "left_after_its_purge": {"H*": 7.1, "AlH2Cl*": 5.7, "Al*": 4.3, "Cl*": 3.7, "AlHCl*": 2.6, "RuCl4*": 1.7}, "change_in_solids": {"RuAl(s)": 7.7, "RuAl2(s)": -2.4, "Ru2Al3(s)": -1.6}}, {"dose": "AlH3(N(CH3)3)", "gases_given_off_less_taken_up": {"H2(g)": 18, "AlH3(N(CH3)3)(g)": -14, "N(CH3)3(g)": 14, "AlHCl2(g)": 1.4}, "left_after_its_purge": {"AlH2Cl*": 8.9, "Al*": 7.9, "H*": 7.9, "Cl*": 7.0, "AlHCl*": 0.67, "C*": 0.23}, "change_in_solids": {"RuAl(s)": -7.7, "RuAl2(s)": 4.2, "Ru2Al3(s)": 2.6}}]}, "simulated_window_up_to_400_°C": {"rev-vdW-DF2": "none", "r²SCAN+rVV10": "none", "optB88-vdW": "none", "RPBE": "none", "agreement": "No functional has one.", "rev-vdW-DF2, if every adsorbate crowds every other": "none", "rev-vdW-DF2, if a metal atom can join or leave the film with one halogen, as at a kink": "none"}}